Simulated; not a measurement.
{"title": "Diffusion of Zn through Ru₂Al₃, by Al vacancies", "series": ["Guests in Ru₂Al₃, on the Al site", "Zn in intermetallic compounds, on a host atom's site"], "method": "Plane-wave PAW DFT in our DFT code, in a neutral periodic cell of the ideal crystal, of fixed size, at 0 K, with no zero-point energy or spin–orbit coupling. The learned potential PET-MAD-S 1.6 proposed starting structures, and gives none of the values. r²SCAN relaxed them with quicker settings: a 2×2×2 k-mesh, a smearing of 0.2 eV, coarser grids, larger cores for a host's late metals, and plane waves that fade out around 390 eV. r²SCAN's energies are single points at those structures, on a 5×5×5 mesh (interpolated from a coarser one) with that cutoff at 450 eV and a search for lower electronic and magnetic states, and are extrapolated from a smearing of 0.1 eV to none. PBEsol, RPBE and optB86b-vdW gave single points on the coarse mesh, with spin only where r²SCAN has moments and with those structures stretched to each one's own lattice, and take r²SCAN's correction for the mesh.", "search": "The potential found 27 forms and tried 81 paths between them. r²SCAN then made 26 relaxations, screened the saddles that could matter by single points, and made 3 climbing-image elastic bands, from bent starts. No saddle's vibrations were calculated. The search allows one vacancy, within 5.0 Å of the guest, and at most one host atom on a wrong site, so it leaves out clusters of vacancies. This is diffusion through the perfect lattice, while in a real film grain boundaries are often much faster.", "definitions": "The migration barrier is the highest saddle of the lowest path found on which the guest can travel without end, over the defect's lowest form. The pair has to travel as a whole, so the vacancy must also get round the guest, or leave it and come back. A binding energy is positive where the two attract. The activation energies are the highest saddle over the lone guest on its site, with and without the cost of making the vacancy, and hold at low temperature while few guests are paired. But where a vacancy costs less than the binding energy, most guests on these sites are paired in equilibrium, so the one with equilibrium vacancies counts from the pair, and equals the migration barrier. Clusters aren't allowed for. A guest that prefers another sort of site has to pay that difference too. A removed host atom goes to a reservoir at either of two limits. Each is where the host meets that pure element (hexagonal close-packed Ru; face-centred cubic Al) or, if that comes first, where the other element's vacancies cost nothing. Each method has its own limits, which are named as in r²SCAN. These are outer bounds, which ignore antisites, the host's other compounds and any that the guest would form. A relaxation volume is by how much the defect would swell the crystal at a fixed shape (which the bulk modulus also assumes), and directions are on the conventional cell's three axes.", "known_errors": "Against measurements, the main method's activation energies with equilibrium vacancies, taken at a pure element's chemical potential or midway between the two and not at these records' narrower limits, were 51% off on average (2.25 eV, and at worst 101% too high, for Mo in MoSi₂) for 10 cases in TiC, ZrC, NbC, NiAl, MoSi₂, TiSi₂, CoSi₂ and TiN, and 9 were too high. That misses our mark for the values. The other functionals erred alike. The cell's size and the search's limits explain a part. The rest, which wasn't tested, is probably that real samples are off stoichiometry, and diffuse by clusters of defects or along boundaries. So diffusion in a real film may be many decades faster. The barrier wasn't checked apart from the other terms. In tests, a final mesh 1.6 times as dense moved 9 barriers by 0.01 eV on average (0.4% of their size, and 0.03 eV at most), and 21 vacancies' formation energies by 0.03 eV on average (1.4% of their size, and 0.13 eV at most). Cells of twice the size moved 14 barriers by 0.09 eV on average (3.0% of their size, and 0.39 eV at most), and 12 vacancies' formation energies by 0.07 eV on average (2.3% of their size, and 0.29 eV at most). VASP in our DFT code's place moved 7 barriers by 0.01 eV on average (0.3% of their size, and 0.02 eV at most), and 4 vacancies' formation energies by 0.01 eV on average (0.3% of their size, and 0.02 eV at most). The search can miss a lower path or form. Of 53 routes that a test searched again, twice as hard and with other potentials, 4 ended with a saddle or a resting form over 0.1 eV lower, and 2 with one that much higher, by up to 23% of the barrier. Binding energies are less sure in proportion. The denser mesh moved 7 of them by 0.03 eV on average (9% of their size, and 0.06 eV at most), and the larger cells moved 10 by 0.04 eV (10%, and 0.14 eV at most).", "doubts": ["Some of these results are doubtful; see the notes after them."], "host": {"name": "Ru₂Al₃", "structure": "Os₂Al₃ type", "space_group": "I4/mmm (139)", "r²SCAN lattice constants, Å": [3.077, 3.077, 14.287], "r²SCAN bulk modulus, GPa": 194, "supercell": "125 sites, at least 13.01 Å from their images", "formation energy, eV per atom": {"r²SCAN": -0.77, "PBEsol": -0.67, "RPBE": -0.67, "optB86b-vdW": -0.67}, "r²SCAN mean Bader charges, e": {"Ru": -2.96, "Al": 1.98}, "r²SCAN chemical potentials, in eV from the pure elements'": {"Ru-rich": {"Ru": 0.0, "Al": -1.28}, "Al-rich": {"Ru": -1.91, "Al": 0.0}}}, "values": {"migration barrier, eV": {"r²SCAN": 0.92, "PBEsol": 0.81, "RPBE": 0.81, "optB86b-vdW": 0.79}, "vacancy's formation energy, eV": {"against pure Al": {"r²SCAN": 3.28, "PBEsol": 3.15, "RPBE": 2.89, "optB86b-vdW": 2.98}, "Ru-rich": {"r²SCAN": 2.0, "PBEsol": 2.03, "RPBE": 1.77, "optB86b-vdW": 1.87}, "Al-rich": {"r²SCAN": 3.28, "PBEsol": 3.15, "RPBE": 2.89, "optB86b-vdW": 2.98}}, "activation energy with equilibrium vacancies, eV": {"Ru-rich": {"r²SCAN": 2.92, "PBEsol": 2.86, "RPBE": 2.56, "optB86b-vdW": 2.66}, "Al-rich": {"r²SCAN": 4.19, "PBEsol": 3.98, "RPBE": 3.68, "optB86b-vdW": 3.78}}, "binding energy of the lowest pair, eV": {"r²SCAN": 0.01, "PBEsol": -0.02, "RPBE": 0.02, "optB86b-vdW": -0.01}, "activation energy at a fixed concentration of vacancies, eV": {"r²SCAN": 0.91, "PBEsol": 0.83, "RPBE": 0.79, "optB86b-vdW": 0.8}, "the path's highest hop that moves the guest": {"in which": "the guest moves 2.23 Å", "its top over the lowest pair, eV": {"r²SCAN": 0.47, "PBEsol": 0.44, "RPBE": 0.38, "optB86b-vdW": 0.4}}, "directions": "That barrier is for travel within the (0 0 1) plane or any equivalent. A vacancy that goes further than 5.0 Å from the guest wasn't tried, and might open more directions at that barrier.", "migration barrier in all three dimensions (an upper bound), eV": {"r²SCAN": 3.34, "PBEsol": 3.08, "RPBE": 2.95, "optB86b-vdW": 3.0}, "agreement": "r²SCAN, PBEsol, RPBE and optB86b-vdW put the migration barrier from 0.79 to 0.92 eV, a spread of 14% of r²SCAN's value."}, "rates": {"about": "Each is log₁₀ of a rate in s⁻¹, as ν exp(−E/kT) with that functional's energy. ν is 5.3 THz, the frequency in a sine-shaped well of the limiting hop's r²SCAN height, length and mass. That leaves out the entropy and the number of equivalent hops, which can add two or more decades, and an error of 0.1 eV is 0.75 decades at 400 °C.", "one pair's passages over the highest saddle": {"100 °C": {"r²SCAN": 0.2, "PBEsol": 1.8, "RPBE": 1.8, "optB86b-vdW": 2.1}, "400 °C": {"r²SCAN": 5.8, "PBEsol": 6.7, "RPBE": 6.7, "optB86b-vdW": 6.8}, "800 °C": {"r²SCAN": 8.4, "PBEsol": 8.9, "RPBE": 8.9, "optB86b-vdW": 9.0}}}, "the lowest form, in r²SCAN": {"form": "The guest is on a site of Al, 0.24 Å from its centre. Empty site: Al (2.5 Å from the guest).", "guest's nearest atoms' distances, Å": {"Ru": [2.58, 2.58, 2.59, 2.73, 2.83], "Al": [2.61, 2.61, 2.69, 2.84, 2.84, 2.93, 3.21, 3.21]}, "guest's Bader charge, e": 0.04, "guest's Bader volume, Å³": 13.3, "guest's moment, μB": 0.0, "relaxation volume, Å³": -6.7, "atoms around the guest (x y z from it, Å)": "Ru 1.64 1.40 1.41; Ru -1.40 -1.65 1.41; Ru -1.41 1.41 1.64; Al 1.64 1.37 -1.48; Al -1.37 -1.64 -1.49; Al 1.60 -1.60 -1.45; Ru 1.66 -1.66 1.39; Ru 0.10 -0.10 -2.83; Al 0.04 2.83 0.11; Al -2.84 -0.04 0.11; Al 0.17 -0.17 2.92; Al 3.20 -0.13 0.15; Al 0.13 -3.20 0.15"}, "the highest saddle, in r²SCAN": {"on a hop in which": "an atom of Al moves 2.45 Å", "that atom's nearest atoms' distances, Å": {"Ru": [2.46, 2.46, 3.07, 3.08, 3.1, 3.13], "Zn": [2.52], "Al": [2.59, 2.59, 2.61, 3.18]}, "guest's nearest atoms' distances, Å": {"Al": [2.52, 2.6, 2.61, 2.73, 2.85, 2.92, 3.03, 3.11], "Ru": [2.54, 2.55, 2.59, 2.65, 2.81]}, "guest's Bader charge, e": -0.14, "guest's Bader volume, Å³": 13.0, "guest's moment, μB": 0.0, "relaxation volume, Å³": -6.6, "atoms around the guest (x y z from it, Å)": "Al -2.31 0.73 -0.71; Ru 1.51 1.51 1.37; Ru -1.62 -1.51 1.27; Ru 1.51 -1.59 1.37; Al 1.49 1.48 -1.53; Al 1.46 -1.55 -1.52; Ru -1.58 1.50 1.51; Al -1.58 -1.61 -1.53; Ru -0.09 -0.01 -2.80; Al -0.01 -0.07 2.85; Al -0.13 2.92 0.05; Al 3.03 -0.05 0.10; Al -0.04 -3.10 0.10"}, "path": {"about": "Energies here are r²SCAN's with the quicker settings, over form A, which is the lowest with the final ones. These hops can be repeated without end, and each round advances the guest by 1.54 Å along [1 0 0] on average.", "forms": {"A": {"energy, eV": 0.0, "form": "The guest is on a site of Al, 0.24 Å from its centre. Empty site: Al (2.5 Å from the guest)."}, "B": {"energy, eV": 0.04, "form": "The guest is on a site of Al, 0.08 Å from its centre. Empty site: Al (3.1 Å from the guest)."}}, "hops": [{"from": "A", "to": "B", "in which": "an atom of Al moves 2.45 Å", "top, eV": 0.94}, {"from": "B", "to": "A", "in which": "an atom of Al moves 2.45 Å", "top, eV": 0.94}, {"from": "A", "to": "A", "in which": "the guest moves 2.23 Å", "top, eV": 0.47}]}, "notes_on_the_results": {"doubts": ["A host atom's hop limits the path, and atoms can take wrong sites well under its top. Cycles with two host atoms on wrong sites weren't tried, so the barrier is an upper bound."]}, "run_times": ["r²SCAN relaxation of the perfect supercell, in our DFT code (125 atoms): 48 s on 16 vCPUs (AMD EPYC).", "r²SCAN single points at the full cutoff, on the fine mesh with a search for lower electronic states, and on the coarse mesh, in our DFT code, 8 runs (124 to 125 atoms): 29 to 45 s each on one H100.", "single points in PBEsol, RPBE, optB86b-vdW, in our DFT code, 4 runs (124 to 125 atoms): 10 to 29 s each on one H100.", "relaxations of a reference crystal or molecule in each functional, in our DFT code, 8 runs (1 to 5 atoms): 5 to 53 s each on 8 vCPUs (AMD EPYC).", "a search for forms and paths with the learned potential PET-MAD-S 1.6, which only proposes structures (124 atoms): 846 s on 8 vCPUs (AMD EPYC).", "a stretch of the search for the lowest path, which is many r²SCAN relaxations and elastic bands, in our DFT code (124 atoms): 93 s on one H100.", "a search for single sites' forms with the learned potential PET-MAD-S 1.6, which only proposes structures, 2 runs (124 to 125 atoms): 195 to 643 s each on 4 vCPUs (AMD EPYC).", "r²SCAN relaxations of one site, in our DFT code, 2 runs (124 to 125 atoms): 112 to 258 s each on 8 vCPUs (AMD EPYC, Intel Xeon 6975P-C)."]}